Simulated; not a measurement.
{"formula": "Ba2HfTaS6", "space_group": "R-3m", "property": "plasma frequency and Fermi velocity", "method": {"name": "r²SCAN", "program": "The DFT code and BoltzTraP2 26.3.1", "known_error": "In our tests on 28 metals, its plasma frequencies missed the measured ones by 13% in the median and were mostly too high, most of all in the magnets Fe and FeSn, at 1.7 and 2.6 times the measured."}, "notes": ["BoltzTraP2 interpolated the bands from 826 irreducible k-points. The sums over the Fermi surface are at 300 K, without spin–orbit coupling. The plasma frequency is Drude's, unscreened. All electrons are taken to have one mean free path λ, which isn't calculated. Correlations that make electrons heavier are left out."], "caution": "Some of these results are doubtful; see the notes after them.", "structure": {"cell": {"a": 6.967, "c": 34.671}, "sites": [["Ba", "6c", 0, 0, 0.1269], ["Ba", "6c", 0, 0, 0.2924], ["Hf", "6c", 0, 0, 0.4167], ["Ta", "3a", 0, 0, 0], ["Ta", "3b", 0, 0, 0.5], ["S", "18h", 0.1643, 0.8357, 0.0401], ["S", "18h", 0.1645, 0.8355, 0.2078]], "relaxed_in": "r²SCAN", "starting_structure": "a calculated one from the Alexandria database"}, "values": {"plasma_frequency_eV": 0.37, "rms_fermi_velocity_1e5_m_per_s": 1.49, "resistivity_times_mean_free_path_1e-16_ohm_m2": 592, "lowest_plasma_frequency_eV": 0.31, "highest_plasma_frequency_eV": 0.4, "resistivity_times_mean_free_path_along_best_axis_1e-16_ohm_m2": 504, "resistivity_times_mean_free_path_along_worst_axis_1e-16_ohm_m2": 913}, "ground_state": {"method": "r²SCAN", "program": "dft", "energy_above_hull_meV_per_atom": 49, "magnetic_order": "none"}, "notes_on_the_results": {"notes": ["The plasma frequency is 0.40 eV in the ab plane and 0.31 along c, with a root mean square of 0.37. On their own k-mesh, these sums have 0.058 states per eV and atom at the Fermi level.", "The resistivity times λ is 504 × 10⁻¹⁶ Ω m² in the ab plane and 913 along c, with a harmonic mean of 592.", "In this method it has few carriers, whose number rests on a slight overlap of the bands, so these figures are only rough.", "The remaining notes are on the crystal's structure and ground state.", "The ground state's bands, in r²SCAN, touch or overlap only slightly, and that functional can close a real gap.", "Spin–orbit coupling takes the ground state's density of states at the Fermi level from 0.09 to 0.12 per eV per atom."]}, "run_times": {"this_property": ["r²SCAN single point with band energies, 9 runs (20 atoms, 108 k-points): from 13 s (bands at 28 k-points) to 1.7 min (bands at 320 k-points) on 16 vCPUs (Intel Xeon), summing to 7.7 min.", "BoltzTraP2, band interpolation and Boltzmann transport, 5 runs (20 atoms, 4 bands): from 2 s (28 irreducible k-points) to 5 s (826 irreducible k-points) on 4 vCPUs (AMD EPYC), summing to 13 s.", "Together these used 2.1 vCPU-hours."]}}